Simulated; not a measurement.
{"formula": "BaCdV2O7", "space_group": "Pnma", "property": "elastic stiffness", "method": {"name": "r²SCAN, from the stresses under strains of about 1% with the atoms relaxed, at 0 K", "program": "dft", "known_error": "In our tests of r²SCAN on semiconductors and insulators without moments, the bulk modulus was typically 6% from the measured one (167 crystals), and the shear modulus 4%, mostly too high (57)."}, "notes": ["The constants are the independent ones, in Voigt's notation, with x along a and y in the plane of a and b.", "The remaining notes are on the crystal's structure and ground state.", "In our tests on thirteen oxides of pentavalent V, the gap in r²SCAN was from 13% narrower than the measured one to 30% wider, and more often wider."], "caution": "Some of these results are doubtful; see the notes after them.", "structure": {"cell": {"a": 15.404, "b": 5.699, "c": 7.437}, "sites": [["Ba", "4c", 0.2133, 0.25, 0.1425], ["Cd", "4c", 0.4489, 0.25, 0.3823], ["V", "4c", 0.1413, 0.25, 0.6656], ["V", "4c", 0.44, 0.25, 0.8022], ["O", "4c", 0.0354, 0.25, 0.5607], ["O", "4c", 0.2231, 0.25, 0.5214], ["O", "4c", 0.3492, 0.25, 0.9178], ["O", "8d", 0.0578, 0.5108, 0.1615], ["O", "8d", 0.1509, 0.0111, 0.8005]], "relaxed_in": "r²SCAN", "starting_structure": "a calculated one from the Materials Project"}, "values": {"bulk_modulus_GPa": null, "shear_modulus_GPa": null, "young_modulus_GPa": null, "poisson_ratio": null, "elastically_stable": null, "elastic_constants_GPa": {"C11": 108, "C12": 56.9, "C13": 38.4, "C22": 124, "C23": 29.0, "C33": 74.7, "C44": 0.5, "C55": 24.3, "C66": 20.1}, "density_g_per_cm3": 4.72}, "ground_state": {"method": "r²SCAN", "program": "dft", "energy_above_hull_meV_per_atom": 2, "magnetic_order": "none"}, "notes_on_the_results": {"notes": ["Hill's mean would give a bulk modulus of 59.2 GPa and a shear modulus of 11.6 GPa. Those may be far off, and don't count as results, since the strain ε₄ costs too little to tell whether the crystal is mechanically stable."]}, "run_times": {"this_property": ["r²SCAN relaxation in a fixed cell for the elastic constants, 7 runs (44 atoms, 36 k-points): from 33 s (2 steps) to 2.0 min (6 steps) on 16 vCPUs (Intel Xeon), summing to 10 min."]}}